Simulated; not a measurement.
{"material": "amorphous Zr₅₁Si₂₉P₂₀", "family": "amorphous metals", "design": {"base": "Zr", "second": "P", "second_percent": 20, "third": "Si", "third_percent": 29, "fourth": null, "fourth_percent": 0}, "nominal_atomic_percent": {"P": 20.0, "Si": 29.0, "Zr": 51.0}, "method": "The learned potential PET-MAD-S 1.6 cooled 6 melts of about 100 atoms (starting temperature 2400 to 2700 K) at 27 to 30 K/ps, with its pressure corrected to DFT's, to 45% of their starting temperature, and then to 300 K in a few ps. r²SCAN then relaxed each glass's atoms and volume at 0 K. So fast a quench leaves more disorder than a real glass has, and the composition may really crystallise or unmix. VASP then calculated the cells in r²SCAN at one k-point, without spin. A cell counts as relaxed if no force is over 0.15 eV/Å. A learned potential proposes how the ions follow a strain, and directions in which it slides are pinned. That can leave one cell's modulus a fifth too high. The moduli are Voigt's averages, an upper bound. Neighbours are counted within the mean of their solid-angle shells (but within 0.4 Å of the sum of their covalent radii for a pair of B or P with B, Si, P or Ge), and their means are over the atoms. The mean bond length averages each kind of bond's median. In the list of neighbours alone, the pairs of Zr with any metal are instead counted up to the first minimum in each pair's radial distribution function, pooled over our metallic glasses: 4.18 Å for Zr–Zr. Those minima are broad, and cutoffs that were 0.1 Å shorter would lower the count around Zr by 2%. The longest of those pairs needn't touch. The solid-angle shells leave out a large atom's furthest neighbours, so the mean coordination number is under this list's average of 11.9, and the mean bond length is shorter than it would be over this list's pairs. Counts up to those minima weren't in the check against measurements. The formation energy is from the elements' crystals and molecules, whose runs had their own cutoff and k-meshes, with no correction.", "check_against_measurements": {"summary": "Against measurements on amorphous metals, this method's mean error, and its root-mean-square error in a change, were: density 3% high and 9% (31 cases); Young's modulus 9% low and 17% (58 cases, and 2 with no value). Over amorphous materials of all sorts, they were 1% high and 2% for 50 bond lengths, and 1% high and 13% for 53 coordination numbers. No formation energy or thermal conductivity was compared. Magnetisations were compared almost only for alloys rich in Fe, Co and Ni. The spins start parallel, so a dilute alloy can keep a moment here and really be no ferromagnet, as Co₄₅Y₅₅ did, with 0.12 T.", "properties": {"density": {"bar": "missed, with an error in a change of 9%, against a bar of 5.5% and 80% for predicting no change", "least_change_taken_as_resolved": "10%"}, "Young's modulus": {"bar": "missed, with an error in a change of 17% (20% among films), against a bar of 11% and 81% for predicting no change", "least_change_taken_as_resolved": "22%"}}}, "caution": "Some of these results are doubtful; see the notes after them.", "density_g_per_cm3": {"mean": 5.45, "standard_error": 0.005, "cells": 6}, "youngs_modulus_gpa": null, "mean_coordination": {"mean": 10.667, "standard_error": 0.055, "cells": 6}, "mean_bond_length_angstrom": {"mean": 2.95, "standard_error": 0.004, "cells": 6}, "formation_energy_ev_per_atom": {"mean": -0.864, "standard_error": 0.006, "cells": 6}, "reuss_lower_bound_on_youngs_modulus_gpa": null, "neighbours": {"P": {"Si": {"number": 0.158, "median_distance_angstrom": 2.401}, "Zr": {"number": 6.758, "median_distance_angstrom": 2.705}}, "Si": {"P": {"number": 0.109, "median_distance_angstrom": 2.401}, "Si": {"number": 2.287, "median_distance_angstrom": 2.642}, "Zr": {"number": 6.954, "median_distance_angstrom": 2.83}}, "Zr": {"P": {"number": 2.65, "median_distance_angstrom": 2.705}, "Si": {"number": 3.954, "median_distance_angstrom": 2.83}, "Zr": {"number": 8.673, "median_distance_angstrom": 3.496}}}, "notes_on_the_results": {"why_null": "Values of youngs_modulus_gpa and reuss_lower_bound_on_youngs_modulus_gpa that aren't known to be sound are left out.", "remarks": ["For Si–Si, over half of the pairs counted lie more than 0.4 Å beyond the sum of their covalent radii, so the figures may take in near contacts as well as bonds."]}, "run_times": ["melt and quench on the learned potential PET-MAD-S 1.6 (with VASP's single points, to correct its pressure), 6 runs (100 atoms): 5,766 to 6,166 s each on 4 vCPUs (AMD EPYC).", "r²SCAN relaxation in VASP, 6 runs (100 atoms): 821 to 3,111 s each on 16 vCPUs (AMD EPYC, Intel Xeon).", "r²SCAN elastic constants in VASP, 6 runs (100 atoms): 1,178 to 1,605 s each on 16 vCPUs (AMD EPYC, Intel Xeon)."]}